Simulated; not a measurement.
{"formula": "Ba2Sb2S5", "space_group": "Ima2", "property": "spin–orbit splittings at the band edges", "method": {"name": "r²SCAN with spin–orbit coupling", "program": "dft", "known_error": "In our tests on 11 semiconductors with no atom heavier than tellurium, r²SCAN's split-off energies were typically 5% under the measured ones (in Carrier and Wei, arXiv:cond-mat/0403409), while its gaps are usually too narrow, and its spin splittings have had only one test against measurement (Sakano et al., arXiv:1205.3005)."}, "notes": ["The bands, and so the gap, were made self-consistent with spin–orbit coupling, with no atom moved.", "Coordinates of k are in the reciprocal axes of the conventional cell.", "The remaining notes are on the crystal's structure and ground state.", "Without spin–orbit coupling, a narrow gap in r²SCAN+rVV10 of a compound of Sb, Te, Hg or Tl can be too wide as well as too narrow.", "With spin–orbit coupling a gap in r²SCAN+rVV10 is usually too narrow, so it needn't be nearer the real one than the gap without."], "structure": {"cell": {"a": 18.1, "b": 7.8, "c": 7.593}, "sites": [["Ba", "8c", 0.1098, 0.0139, 0], ["Sb", "4a", 0, 0, 0.4924], ["Sb", "4b", 0.25, 0.5124, 0.0779], ["S", "4b", 0.25, 0.7024, 0.4647], ["S", "8c", 0.0198, 0.7242, 0.2134], ["S", "8c", 0.1468, 0.1036, 0.4045]], "relaxed_in": "r²SCAN+rVV10", "starting_structure": "a calculated one from the Alexandria database"}, "values": {"r²SCAN_gap_without_the_coupling_eV": 1.15, "r²SCAN_gap_with_the_coupling_eV": 0.99, "valence_top_at": "near k = (0.01, 0.03, 0)", "conduction_bottom_at": "near k = (0.02, 0.06, 0)", "valence_spin_splitting_meV": 49, "valence_spin_splitting_coefficient_α_eV_Å": 1.0, "conduction_spin_splitting_meV": 130, "conduction_spin_splitting_coefficient_α_eV_Å": 1.6}, "ground_state": {"method": "r²SCAN+rVV10", "program": "dft", "energy_above_hull_meV_per_atom": 104, "magnetic_order": "none"}, "notes_on_the_results": {"notes": ["Without the coupling, neither edge is a threefold level that lies clear of the other bands, so no split-off energy is given.", "Spins at the valence edge: the band's two branches lie 49 meV apart. The edge lies 0.025 Å⁻¹ from Γ, where time reversal makes them meet, and 11 meV higher than the band there. Near Γ they part by 2αk, with a linear coefficient α of 1.00 eV Å along [0 1 0], 0.67 along [1 0 0], and next to nothing at right angles to both. The spins circle round the point at right angles to k, in Rashba's pattern. Their component along any one axis makes up at most 69% of their squared length, with each direction of k weighted by its splitting squared. Rashba's pattern makes up 96% of the spins' squared length, with the same weights.", "Spins at the conduction edge: the band's two branches lie 131 meV apart. The edge lies 0.051 Å⁻¹ from Γ, where time reversal makes them meet, and 45 meV lower than the band there. Near Γ they part by 2αk, with a linear coefficient α of 1.65 eV Å along [0 1 0], 0.82 along [1 0 0], and next to nothing at right angles to both. The spins keep mostly to one axis, along [0 1 0]. Their component along it makes up 99% of their squared length, with each direction of k weighted by its splitting squared. But the spin–orbit field that splits the branches keeps less to one axis than the spins do, since they follow it more fully along some axes than along others. The field's share, which is the largest α² over the sum of α² along α's three principal axes, is 80%, and counts as the overall share. Rashba's pattern makes up 39% of the spins' squared length, with the same weights."]}, "run_times": {"this_property": ["r²SCAN single point, 2 runs (18 atoms): 17 s (3×3×3 k-mesh) and 42 s (75 k-points) on 4 vCPUs (AMD EPYC).", "r²SCAN single point with band energies, 2 runs (18 atoms, 3×3×3 k-mesh): 14 s (bands at 26 k-points) and 18 s (bands at 46 k-points) on 16 vCPUs (AMD EPYC).", "r²SCAN+SOC single point with band energies (18 atoms, 3×3×3 k-mesh, with a search for the band edges over many further k-points): 73 s on 16 vCPUs (AMD EPYC).", "Together these used 32 vCPU-minutes."]}}